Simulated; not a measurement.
{"formula": "Sr2MgNpO6", "space_group": "P2_1/c", "property": "effective masses", "method": {"name": "r²SCAN without spin–orbit coupling or phonons, as the bare bands' conductivity masses, averaged over each edge's carriers at 300 K", "program": "The DFT code and BoltzTraP2 26.3.1"}, "notes": ["A carrier's mass is the harmonic mean over directions.", "The distance to the next band is the least at one k-point, among the states within 0.1 eV of the edge.", "The moments are held in their order, which a real crystal may have lost at 300 K. Another order, even of nearly the same energy, can halve or double a heavy mass.", "Values are capped at 50 mₑ. A heavier mass is only rough, and the interpolation's noise can make it far too light.", "In reality an actinide's 5f bands are much changed by spin–orbit coupling and by correlation, which are left out, so the figures for any edge that is made of them are only a rough guide.", "Coordinates of k are in the reciprocal axes of the conventional cell.", "The remaining notes are on the crystal's structure and ground state.", "A partly filled 5f shell has several states in r²SCAN, and a calculation can end in one that is up to 0.1 eV per atom above the lowest, with another gap and another ranking of the magnetic orders.", "The ground state's moments on neptunium are the spins alone, without the orbital moments that spin–orbit coupling brings. The real moments on neptunium, and their order, may be quite different, or they may vanish.", "r²SCAN puts the filled 5f levels of neptunium too high and the empty ones too low, so the real gap may be much wider than r²SCAN's, as it was by 1.5 to 2 eV in our tests of three dioxides.", "With spin–orbit coupling a gap in r²SCAN is usually too narrow, so it needn't be nearer the real one than the gap without.", "r²SCAN can choose the wrong magnetic order, or give one to a crystal that really has none."], "caution": "Some of these results are doubtful; see the notes after them.", "values": {"electron_mass_mₑ": 30, "electron_masses_by_direction_mₑ": {"at 6° from a": 18, "at 6° from the normal to the ab plane": 42, "along b": 50}, "electron_density_of_states_mass_mₑ": 20, "effective_density_of_conduction_states_at_300_K_per_cm3": 2.3e+21, "conduction_bottom_at": "zone-boundary point k = (0.5, 0, 0)", "distance_to_the_next_conduction_band_of_its_spin_eV": 0.0, "hole_mass_mₑ": "over 50", "hole_masses_by_direction_mₑ": {"along b": "over 50", "at 2° from the normal to the bc plane": "over 50", "at 2° from c": "over 50"}, "hole_density_of_states_mass_mₑ": 41, "effective_density_of_valence_states_at_300_K_per_cm3": 6.6e+21, "valence_top_at": "zone-boundary point k = (0, 0.5, 0)", "distance_to_the_next_valence_band_of_its_spin_eV": 0.67}, "structure": {"cell": {"a": 5.77, "b": 5.787, "c": 9.975, "beta": 125.24}, "sites": [["Sr", "4e", 0.2427, 0.0303, 0.7489], ["Mg", "2a", 0, 0, 0], ["Np", "2d", 0.5, 0, 0.5], ["O", "4e", 0.1827, 0.2133, 0.4642], ["O", "4e", 0.249, 0.7185, 0.462], ["O", "4e", 0.3229, 0.0157, 0.2524]], "relaxed_in": "r²SCAN", "starting_structure": "a calculated one from the Alexandria database"}, "ground_state": {"method": "r²SCAN", "program": "dft", "energy_above_hull_meV_per_atom": 0, "magnetic_order": "antiferromagnetic", "kind_of_order_is_decided_in_this_method": false}, "notes_on_the_results": {"notes": ["The valence band comes within 0.02 eV of its top at the zone-boundary point k = (0.5, 0, 0) too.", "Holes, whose edge lies at the zone-boundary point k = (0, 0.5, 0): 3900 mₑ along b, 10000 at 2° from the normal to the bc plane and 25000 at 2° from c, with a harmonic mean of 7500. Their band comes within 0.02 eV of that edge at the zone-boundary point k = (0.5, 0, 0), where the gap counts as direct. Their density-of-states mass, with all bands and valleys, is 41.1 mₑ. At the edge's own wavevector, the next band of its spin lies 0.70 eV lower. Among the states within 0.1 eV of the edge, that vertical distance falls to about 0.67 eV.", "The gap of these bands, 2.34 eV, is well under HSE06's, 4.27, so their edges may be other states than the real ones, or have other shapes.", "The remaining notes are on the crystal's structure and ground state.", "The magnetic order is undecided, since the lowest states are too close to rank with confidence."], "on_the_method": {"known_error": "We have no test on magnets or on bands as narrow as its electrons' and holes', whose masses depend strongly on the functional, and whose real carriers often hop as small polarons."}}, "run_times": {"this_property": ["r²SCAN single point with band energies, 5 runs (20 atoms, 150 k-points, spin-polarised): from 64 s (bands at 281 k-points) to 2.3 min (bands at 320 k-points) on 16 vCPUs, summing to 8.1 min.", "BoltzTraP2, band interpolation and Boltzmann transport (20 atoms, 16 bands, 346 irreducible k-points): 5 s on 4 vCPUs (Intel Xeon).", "Together these used 2.2 vCPU-hours."]}}